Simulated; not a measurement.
{"material": "amorphous SiO₂/largely crystalline HfO₂ with an oxide layer of 50% Mg and 50% V, at 3.6×10¹⁴ cations/cm²", "family": "thinner and thicker dipole layers between amorphous silica and largely crystalline hafnia", "design": {"dopant": "V", "codopant": "Mg", "share": 50, "cations": 4}, "added_cations_1e14_per_cm2": {"Mg": 1.81, "V": 1.81}, "method": "Learned potentials made this structure. NEP89 quenched the two films, and PET-MAD relaxed them, and then, with every mass set to 25 u, melted the middle of the stack at 5000 K, held it at 3200 K for 4.5 ps, cooled it to 1400 K in 9 ps and then to 100 K, and relaxed it. r²SCAN at 500 eV (PAW, Γ point, dipole correction) then relaxed it for up to 12 steps, towards 0.12 eV/Å. Atoms tagged 0 stayed where the potentials put them, and those tagged 2 moved as one body. The undoped stacks' and crystalline oxides' values were calculated beforehand in the DFT code, with the same PAW files. A threshold shift is the vacuum step of a blank, which is the same stack with a layer of HfO₂, less this stack's. The blank's layer has as many cations as this one. What HSE06 adds to the blank is taken from a blank with eight. No cell was tested for whether bonds still join the silica to the hafnia.", "check_against_measurements": "At this dose the method failed its check. With La, Al and Y, mean shifts from the blank were 0.165 V off, where predicting no shift gives 0.166, though the three came out in the measured order. From the stack with no layer, which wasn't the check's zero, they were 0.05 V off. The measured values were interpolated or scaled from other doses, and the other elements and quantities are unchecked at this one. Measured with Mg alone, in other stacks: −0.2 V (Ritzenthaler et al., ICICDT 2015) and −0.5 V (Sato et al., VLSI Symposium 2008), both at unknown doses. No measured shift was compared for V.", "limits": "There is no silicon channel, gate metal or fixed charge, and the layer was put at the interface by hand. The potentials have no explicit long-range electrostatics. PET-MAD's energies favour large dipoles more than r²SCAN's do, so it probably exaggerates differences between layers. The slab's free faces can set its gap. The melt's height is fixed by an assumed volume for each oxide, which the added thickness mostly repeats.", "note": "This is one small glass. Its step scatters from glass to glass by 0.6 to 1.2 V, depending on the layer, so only the mean of many is a prediction. A state's shares are as the DFT code divides it among the atoms, and another division would give other shares.", "zero_of_the_shifts": "The blank only adds HfO₂ to HfO₂, which should shift nothing, yet its vacuum step lies 0.21 ± 0.05 V from that of the stack with no layer, for an unknown cause. So the zero of these shifts is unsure by about that much, and those from the blank were mostly more negative than the measured ones. This layer's mean shift is negative from the blank and positive from the stack with no layer, so the calculation doesn't show which way it moves a threshold.", "threshold_shift_of_all_cells_V": {"mean": -0.188, "standard_error": 0.069, "cells": 125, "mean_from_the_stack_with_no_layer": 0.022}, "r2SCAN": {"vacuum_step_hafnia_less_silica_eV": -2.22, "slab_gap_eV": 2.358, "highest_filled_state_shares": {"Si": 0.04, "O": 0.94, "Hf": 0.0, "Mg": 0.02, "V": 0.0}, "lowest_empty_state_shares": {"Si": 0.02, "O": 0.29, "Hf": 0.0, "Mg": 0.0, "V": 0.68}, "threshold_shift_V": 1.153, "largest_force_left_eV_per_angstrom": 0.106, "dopants": {"Mg": {"effective_coordination_number": 3.49, "oxygen_bond_angstrom": 1.985, "share_of_its_oxygens_on_Si": 0.75, "share_of_its_oxygens_on_Hf": 0.62}, "V": {"effective_coordination_number": 3.91, "oxygen_bond_angstrom": 1.711, "share_of_its_oxygens_on_Si": 0.62, "share_of_its_oxygens_on_Hf": 0.25}}, "Si_O_Si_bridges": 41, "oxygens_on_one_Si": 15, "O_O_bonds": 0}, "structure_from_the_learned_potentials": {"cell_angstrom": [10.5, 10.5, 28.0], "elements": "Si Si Si O O Si O Si O O O O O Si O Si O Si O O O Si O O Si O O O O O Si Si Si O Si Si O Si O O O O Si O Si O O O O O Si Si O O O Si Si O O O Si O O Si O O O O O O O O Hf O O O Hf O O O O O O O O O O O Hf Hf O O O O Hf O Hf Hf Hf Hf Hf O O O O Hf O Hf O Hf Hf O O O O Hf O O Hf O Hf Hf Hf O O Hf Hf O Hf Hf O O O O Hf O O O O O O O O O Mg V O O O Mg O O O O V", "tags": "10000010011110101010001000001111110011000001101000111111111011110110100012221221221222211111122111212121121212221121112221122111221221211122122111111111111", "positions_angstrom": [[1.28, 4.343, 15.357], [4.351, 6.326, 8.964], [2.448, 8.462, 8.115], [2.838, 4.144, 6.275], [7.627, 9.33, 5.417], [5.653, 1.527, 7.864], [5.143, 0.762, 9.183], [7.677, 0.293, 6.112], [6.146, 0.677, 6.545], [1.877, 9.884, 12.966], [8.574, 6.89, 12.653], [3.798, 6.376, 10.473], [2.638, 8.799, 15.499], [7.079, 5.138, 6.218], [0.056, 8.265, 14.544], [1.261, 4.443, 6.525], [2.32, 4.198, 10.504], [0.442, 7.311, 6.466], [4.888, 9.142, 10.774], [1.574, 8.473, 6.732], [0.241, 3.421, 5.724], [9.214, 2.897, 6.04], [8.968, 2.229, 12.339], [8.537, 1.519, 5.381], [8.112, 7.9, 6.047], [5.745, 7.101, 8.806], [7.882, 7.853, 7.668], [10.353, 6.924, 7.917], [10.321, 3.408, 10.368], [3.031, 1.79, 12.739], [0.215, 7.326, 9.475], [5.986, 9.05, 12.01], [8.388, 7.652, 11.189], [0.43, 5.908, 10.209], [7.291, 6.694, 8.657], [4.309, 4.074, 6.954], [7.59, 8.464, 14.556], [7.272, 6.994, 13.794], [3.362, 9.729, 8.463], [4.557, 2.524, 7.266], [8.149, 4.062, 5.656], [8.451, 0.153, 7.53], [8.473, 1.536, 8.398], [9.799, 8.122, 10.559], [4.12, 10.206, 9.826], [7.405, 5.312, 7.809], [1.465, 8.329, 9.394], [3.285, 7.091, 8.029], [7.002, 2.208, 8.468], [9.685, 7.836, 5.613], [2.116, 0.682, 11.988], [9.879, 2.005, 11.033], [7.913, 6.515, 10.117], [2.1, 5.945, 12.563], [1.758, 3.073, 14.5], [8.126, 2.486, 13.68], [3.17, 2.347, 14.229], [0.666, 1.195, 11.535], [3.623, 1.219, 15.258], [4.376, 4.826, 8.388], [3.051, 5.321, 11.465], [9.064, 1.226, 9.871], [4.421, 4.483, 11.996], [0.902, 4.423, 9.759], [0.984, 4.418, 8.145], [2.932, 0.359, 10.667], [6.023, 7.598, 12.807], [9.368, 2.627, 7.638], [6.35, 5.454, 13.768], [7.318, 6.586, 5.483], [1.026, 5.926, 5.887], [5.529, 4.662, 6.028], [0.955, 9.7, 18.481], [3.78, 6.398, 20.796], [6.268, 1.152, 22.556], [3.78, 9.898, 20.798], [6.782, 2.956, 18.361], [6.31, 6.399, 20.599], [1.063, 6.394, 20.62], [5.172, 4.632, 18.989], [6.267, 4.65, 22.553], [3.468, 1.145, 22.616], [5.25, 1.079, 18.904], [8.707, 8.146, 22.619], [1.022, 4.645, 22.576], [6.267, 8.155, 22.549], [9.037, 2.892, 20.804], [8.17, 1.221, 14.726], [6.543, 9.854, 18.345], [3.739, 8.374, 17.128], [7.503, 7.933, 17.896], [10.237, 4.608, 19.034], [8.023, 6.34, 15.249], [6.309, 9.905, 20.595], [2.319, 6.396, 22.199], [7.661, 10.007, 16.504], [0.745, 6.374, 18.502], [8.958, 4.734, 16.181], [10.155, 1.143, 21.099], [9.016, 0.937, 16.732], [7.56, 9.897, 22.184], [0.148, 5.258, 14.71], [1.064, 9.897, 20.618], [2.784, 10.252, 17.87], [4.698, 6.463, 17.089], [2.319, 2.894, 22.199], [5.314, 2.938, 17.017], [10.152, 4.643, 21.102], [5.097, 8.27, 18.928], [7.56, 6.396, 22.186], [2.319, 9.896, 22.2], [9.036, 9.894, 20.802], [10.323, 8.109, 19.111], [2.266, 4.906, 18.589], [6.312, 2.895, 20.596], [1.022, 3.118, 18.497], [2.111, 7.838, 18.122], [7.766, 1.02, 18.465], [7.56, 2.893, 22.185], [3.467, 8.146, 22.615], [4.898, 4.648, 21.08], [3.819, 4.513, 17.368], [6.242, 6.43, 18.463], [1.064, 2.89, 20.617], [3.783, 2.897, 20.8], [8.777, 8.107, 16.216], [4.068, 1.163, 17.189], [0.371, 3.698, 16.614], [4.897, 8.15, 21.078], [4.9, 1.148, 21.079], [4.329, 3.536, 14.443], [1.023, 8.147, 22.576], [8.706, 4.643, 22.617], [0.635, 0.37, 15.219], [10.153, 8.146, 21.101], [5.162, 9.872, 16.806], [0.162, 1.207, 18.627], [10.058, 9.597, 17.059], [1.024, 1.147, 22.576], [8.71, 1.142, 22.618], [8.421, 2.867, 17.062], [9.037, 6.395, 20.807], [3.466, 4.647, 22.614], [2.782, 2.65, 17.653], [6.801, 10.235, 14.635], [1.289, 9.497, 14.593], [7.457, 8.954, 11.238], [8.526, 3.774, 14.512], [9.912, 6.498, 16.999], [0.398, 6.554, 13.316], [2.562, 5.124, 15.93], [5.857, 10.273, 13.001], [6.591, 2.803, 13.074], [7.443, 4.961, 17.792], [5.478, 4.114, 13.28]]}, "structure_after_r2SCAN": {"cell_angstrom": [10.5, 10.5, 28.0], "elements": "Si Si Si O O Si O Si O O O O O Si O Si O Si O O O Si O O Si O O O O O Si Si Si O Si Si O Si O O O O Si O Si O O O O O Si Si O O O Si Si O O O Si O O Si O O O O O O O O Hf O O O Hf O O O O O O O O O O O Hf Hf O O O O Hf O Hf Hf Hf Hf Hf O O O O Hf O Hf O Hf Hf O O O O Hf O O Hf O Hf Hf Hf O O Hf Hf O Hf Hf O O O O Hf O O O O O O O O O Mg V O O O Mg O O O O V", "tags": "10000010011110101010001000001111110011000001101000111111111011110110100012221221221222211111122111212121121212221121112221122111221221211122122111111111111", "positions_angstrom": [[1.217, 4.504, 15.212], [4.351, 6.326, 8.964], [2.448, 8.462, 8.115], [2.838, 4.144, 6.275], [7.627, 9.33, 5.417], [5.653, 1.527, 7.864], [5.147, 0.773, 9.184], [7.677, 0.293, 6.112], [6.146, 0.677, 6.545], [1.884, 9.976, 12.858], [8.534, 7.001, 12.619], [3.779, 6.417, 10.461], [2.61, 8.926, 15.377], [7.079, 5.138, 6.218], [0.023, 8.4, 14.434], [1.261, 4.443, 6.525], [2.258, 4.256, 10.52], [0.442, 7.311, 6.466], [4.806, 9.183, 10.783], [1.574, 8.473, 6.732], [0.241, 3.421, 5.724], [9.214, 2.897, 6.04], [8.91, 2.303, 12.301], [8.537, 1.519, 5.381], [8.112, 7.9, 6.047], [5.745, 7.101, 8.806], [7.882, 7.853, 7.668], [10.353, 6.924, 7.917], [10.242, 3.478, 10.33], [3.031, 1.91, 12.649], [0.192, 7.367, 9.461], [5.933, 9.137, 11.978], [8.347, 7.731, 11.142], [0.383, 5.959, 10.217], [7.291, 6.694, 8.657], [4.309, 4.074, 6.954], [7.585, 8.622, 14.48], [7.24, 7.129, 13.755], [3.362, 9.729, 8.463], [4.557, 2.524, 7.266], [8.149, 4.062, 5.656], [8.451, 0.153, 7.53], [8.473, 1.536, 8.398], [9.758, 8.198, 10.507], [4.09, 10.25, 9.81], [7.405, 5.312, 7.809], [1.462, 8.338, 9.392], [3.285, 7.091, 8.029], [7.002, 2.208, 8.468], [9.685, 7.836, 5.613], [2.108, 0.8, 11.913], [9.837, 2.076, 11.009], [7.902, 6.54, 10.122], [2.082, 6.048, 12.551], [1.698, 3.229, 14.358], [8.057, 2.603, 13.619], [3.106, 2.478, 14.139], [0.648, 1.322, 11.528], [3.529, 1.33, 15.155], [4.376, 4.826, 8.388], [3.001, 5.391, 11.448], [9.062, 1.231, 9.87], [4.371, 4.541, 11.971], [0.852, 4.473, 9.75], [0.984, 4.418, 8.145], [2.894, 0.471, 10.58], [5.97, 7.701, 12.804], [9.368, 2.627, 7.638], [6.281, 5.561, 13.75], [7.318, 6.586, 5.483], [1.026, 5.926, 5.887], [5.529, 4.662, 6.028], [0.927, 9.856, 18.35], [3.738, 6.561, 20.658], [6.225, 1.315, 22.417], [3.738, 10.061, 20.66], [6.732, 3.126, 18.244], [6.268, 6.562, 20.46], [1.021, 6.557, 20.481], [5.115, 4.79, 18.846], [6.224, 4.813, 22.415], [3.426, 1.308, 22.478], [5.19, 1.227, 18.785], [8.665, 8.309, 22.481], [0.98, 4.808, 22.438], [6.225, 8.318, 22.41], [8.995, 3.054, 20.666], [8.091, 1.365, 14.69], [6.495, 10.008, 18.226], [3.703, 8.526, 16.984], [7.461, 8.087, 17.8], [10.206, 4.774, 18.897], [7.946, 6.487, 15.199], [6.267, 10.068, 20.456], [2.277, 6.558, 22.061], [7.637, 10.149, 16.445], [0.722, 6.534, 18.365], [8.916, 4.877, 16.08], [10.112, 1.306, 20.961], [8.967, 1.102, 16.66], [7.518, 10.06, 22.045], [0.062, 5.401, 14.584], [1.022, 10.06, 20.48], [2.76, 10.398, 17.753], [4.657, 6.618, 16.944], [2.277, 3.057, 22.06], [5.288, 3.076, 16.888], [10.11, 4.806, 20.963], [5.046, 8.429, 18.795], [7.518, 6.559, 22.048], [2.277, 10.059, 22.061], [8.994, 10.057, 20.664], [10.289, 8.266, 18.972], [2.238, 5.052, 18.453], [6.27, 3.058, 20.458], [0.988, 3.282, 18.355], [2.076, 8.001, 17.982], [7.706, 1.188, 18.365], [7.518, 3.056, 22.047], [3.425, 8.308, 22.477], [4.856, 4.811, 20.942], [3.776, 4.662, 17.204], [6.192, 6.592, 18.323], [1.022, 3.053, 20.479], [3.74, 3.06, 20.662], [8.764, 8.27, 16.121], [4.024, 1.313, 17.068], [0.332, 3.841, 16.48], [4.855, 8.312, 20.939], [4.858, 1.311, 20.941], [4.263, 3.658, 14.423], [0.981, 8.31, 22.438], [8.664, 4.806, 22.479], [0.64, 0.506, 15.085], [10.111, 8.309, 20.963], [5.137, 10.03, 16.652], [0.118, 1.364, 18.514], [10.038, 9.768, 16.927], [0.982, 1.31, 22.438], [8.668, 1.305, 22.48], [8.401, 3.034, 16.989], [8.995, 6.558, 20.669], [3.424, 4.81, 22.476], [2.743, 2.805, 17.507], [6.716, 10.365, 14.608], [1.265, 9.622, 14.471], [7.385, 9.009, 11.175], [8.455, 3.908, 14.424], [9.878, 6.65, 16.88], [0.341, 6.699, 13.202], [2.481, 5.294, 15.809], [5.814, 10.369, 12.954], [6.516, 2.894, 13.025], [7.39, 5.119, 17.679], [5.428, 4.221, 13.257]]}, "run_times": ["melt and quench of 2 cells with the learned potential PET-MAD, 64 runs (155 atoms): 1,816 to 5,618 s each on 4 vCPUs (AMD EPYC, Intel Xeon).", "r²SCAN relaxation, 128 runs (155 atoms): 90 to 798 s each on 16 vCPUs (AMD EPYC, Intel Xeon).", "HSE06 single point, 4 runs (155 atoms): 434 to 780 s each on 16 vCPUs (AMD EPYC)."]}